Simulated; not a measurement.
{"formula": "Na3Cu(NO3)(P2O7)·3H2O", "space_group": "P2_1/m", "property": "orbital make-up of the electronic states", "method": {"name": "r²SCAN+U (U = 3 eV on Cu), with Löwdin's projections of the states", "program": "our DFT code", "known_error": "In our tests on eleven compounds of Cr to Ni, VASP's U, which acts on other orbitals than our DFT code's, gave the d states 1 to 9 points more of the valence edge, in one made the lowest empty state another band's, and moved the d states' centre up by up to 0.4 eV and the anion's p down by up to 0.6 in the five where those were compared, while another choice of orbitals often changes a share by 10 to 60% of itself."}, "notes": ["Our DFT code projects the states on free atoms' orbitals, made orthogonal by Löwdin's method, and our own script averages over energy, so counts and shares are approximate.", "A shell's centre is the mean energy of the middle 80% of its filled states, over all its element's atoms, and its marks are the means around their 10% and 90% points. Its count includes its share of the bonds, so a formally empty shell has one too.", "What a shell has below the lowest energy that is counted, as in the 2s bands of N, O and F, is left out, so its count can be short.", "Energies are from the valence-band top, and states are counted down to −12 eV. A shell may have gaps between its marks, so its centre is a mean and needn't be a level. Weight in a distant band can pull a mark far out, and the centre too.", "The U lowers the filled states of the shell that it acts on and raises the empty ones, so these figures depend on its size.", "The shares of the highest filled and the lowest empty state are means over any states that are degenerate with them. Those within 0.3 eV can differ, since a flatter band nearby can outweigh that state.", "The rest of the states lies in shells that aren't named, such as most elements' outer s, or in no orbital, as between the atoms. Most metals' empty p shells aren't projected on, so their neighbours' counts and shares take in part of that weight.", "The remaining notes are on the crystal's structure and ground state.", "In our tests on ten oxides and oxychlorides of divalent Cu, the gap in r²SCAN with a U missed measured ones by 0.4 eV on average, and was from 1.0 too narrow to 0.4 too wide.", "r²SCAN+U can choose the wrong magnetic order, or give one to a crystal that really has none."], "caution": "The crystal's structure or ground state is in some doubt; see the notes after the results.", "values": {"filled_shells": {"Cu 3d": {"electrons_per_atom": 9.2, "centre_eV": -2.96, "lower_mark_eV": -5.2, "upper_mark_eV": -1.1}, "P 3p": {"electrons_per_atom": 1.1, "centre_eV": -5.22, "lower_mark_eV": -8.5, "upper_mark_eV": -2.3}, "N 2p": {"electrons_per_atom": 1.8, "centre_eV": -7.99, "lower_mark_eV": -8.2, "upper_mark_eV": -7.3}, "H 1s": {"electrons_per_atom": 0.4, "centre_eV": -6.79, "lower_mark_eV": -7.8, "upper_mark_eV": -4.1}, "O 2p": {"electrons_per_atom": 4.9, "centre_eV": -3.16, "lower_mark_eV": -7.4, "upper_mark_eV": -0.8}}, "shares_within_0.3_eV_of_the_valence_band_top_percent": {"O 2p": 84, "Cu 3d": 13, "the rest": 2}, "shares_within_0.3_eV_of_the_conduction_band_bottom_percent": {"Cu 3d": 70, "O 2p": 23, "P 3p": 1, "the rest": 6}, "shares_of_the_highest_filled_state_percent": {"O 2p": 83, "Cu 3d": 14, "the rest": 2}, "shares_of_the_lowest_empty_state_percent": {"Cu 3d": 70, "O 2p": 23, "P 3p": 1, "the rest": 6}}, "structure": {"cell": {"a": 7.232, "b": 8.222, "c": 9.882, "beta": 107.31}, "sites": [["Na", "2e", 0.3376, 0.25, 0.569], ["Na", "4f", 0.4697, 0.0353, 0.1794], ["Cu", "2a", 0, 0, 0], ["P", "2e", 0.2314, 0.25, 0.8714], ["P", "2e", 0.8262, 0.25, 0.7525], ["N", "2e", 0.1201, 0.25, 0.2763], ["H", "2e", 0.5889, 0.25, 0.0016], ["H", "2e", 0.7671, 0.25, 0.1337], ["H", "4f", 0.1699, 0.5734, 0.613], ["H", "4f", 0.3004, 0.6077, 0.5192], ["O", "2e", 0.0161, 0.25, 0.1495], ["O", "2e", 0.0414, 0.25, 0.7322], ["O", "2e", 0.0413, 0.25, 0.3738], ["O", "2e", 0.3005, 0.25, 0.3062], ["O", "2e", 0.4051, 0.25, 0.8165], ["O", "2e", 0.6257, 0.25, 0.1048], ["O", "2e", 0.6817, 0.25, 0.6064], ["O", "4f", 0.1859, 0.5954, 0.1655], ["O", "4f", 0.2226, 0.0943, 0.9536], ["O", "4f", 0.2866, 0.5349, 0.5946]], "relaxed_in": "r²SCAN+U (U = 3 eV on Cu)", "starting_structure": "a measured one from the Crystallography Open Database"}, "ground_state": {"method": "r²SCAN+U", "program": "our DFT code", "energy_above_hull_meV_per_atom": 0, "magnetic_order": "antiferromagnetic"}, "notes_on_the_results": {"notes": ["The remaining notes are on the crystal's structure and ground state.", "The electrons with a U may settle in several states, and this is the lowest that a search found in this cell."]}, "run_times": {"this_property": ["Our DFT code, r²SCAN+U single point with density of states (52 atoms, 36 k-points, 336-point k-mesh for the density of states, spin-polarised): 8.6 min on 16 vCPUs (AMD EPYC)."]}}